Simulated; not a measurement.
{"formula": "Cs2PdSe8", "space_group": "I4_1/acd", "property": "cell", "units": {"volume": "Å³ per atom", "a": "Å", "c": "Å"}, "notes": ["A calculated cell leaves out zero-point and thermal expansion, unless its method names them.", "The starting structure is a calculated one from the Materials Project, with 44 atoms in the primitive cell.", "A method without structure_from relaxed the crystal itself. Its time sums all of its runs on this crystal, with any search of magnetic orders. A method with structure_from starts from that ground state, whose runs its time leaves out, and so does one with relaxed_again_from, which then relaxes the crystal by its own method. Runs on elements and free atoms, which many crystals share, are mostly left out too. Machines differ, so like runs' times can differ severalfold. K-points are counted before symmetry."], "calculated": {"the local density approximation": [{"method": "LDA", "program": "our DFT code", "values": {"volume": 30.08, "a": 14.578, "c": 12.454}, "vCPU_hours": 0.57, "longest_run": "Our DFT code, LDA single point (44 atoms, 2×2×2 k-mesh, spin-polarised): 58 s on 4 vCPUs (AMD EPYC)"}], "GGAs": [{"method": "AM05", "program": "VASP 6.6.1", "values": {"volume": 34.95, "a": 15.16, "c": 13.382}}, {"method": "BLYP", "program": "our DFT code", "values": {"volume": 41.5, "a": 15.981, "c": 14.298}, "vCPU_hours": 1.3, "longest_run": "Our DFT code, BLYP relaxation (44 atoms, 2×2×2 k-mesh, 10 steps): 82 s on 16 vCPUs (Intel Xeon)"}, {"method": "PBE", "program": "VASP 6.6.1", "values": {"volume": 36.47, "a": 15.385, "c": 13.56}}, {"method": "PBE", "program": "our DFT code", "values": {"volume": 36.47, "a": 15.386, "c": 13.558}, "vCPU_hours": 0.65, "longest_run": "Our DFT code, PBE single point (44 atoms, 2×2×2 k-mesh, spin-polarised): 58 s on 4 vCPUs (AMD EPYC)"}, {"method": "PBEsol", "program": "our DFT code", "values": {"volume": 32.34, "a": 14.868, "c": 12.874}, "vCPU_hours": 0.91, "longest_run": "Our DFT code, PBEsol single point with band energies (44 atoms, 2×2×2 k-mesh, bands at 30 k-points): 96 s on 16 vCPUs (Intel Xeon)"}, {"method": "PBEsol", "program": "VASP 6.6.1", "values": {"volume": 32.43, "a": 14.889, "c": 12.873}}, {"method": "revPBE", "program": "our DFT code", "values": {"volume": 40.85, "a": 15.884, "c": 14.247}, "vCPU_hours": 1.0, "longest_run": "Our DFT code, revPBE relaxation (44 atoms, 2×2×2 k-mesh, 10 steps): 61 s on 16 vCPUs (AMD EPYC)"}, {"method": "RPBE", "program": "our DFT code", "values": {"volume": 41.67, "a": 15.965, "c": 14.385}, "vCPU_hours": 1.1, "longest_run": "Our DFT code, RPBE single point (44 atoms, 2×2×2 k-mesh, spin-polarised): 59 s on 4 vCPUs (AMD EPYC)"}], "GGAs with dispersion forces": [{"method": "BEEF-vdW", "program": "VASP 6.6.1", "values": {"volume": 37.09, "a": 15.511, "c": 13.565}}, {"method": "optB86b-vdW", "program": "VASP 6.6.1", "values": {"volume": 32.65, "a": 14.971, "c": 12.82}}, {"method": "optB88-vdW", "program": "VASP 6.6.1", "values": {"volume": 33.37, "a": 15.077, "c": 12.919}}, {"method": "PBE+D3", "program": "our DFT code", "values": {"volume": 32.57, "a": 14.927, "c": 12.866}, "vCPU_hours": 0.64, "longest_run": "Our DFT code, PBE+D3 single point (44 atoms, 2×2×2 k-mesh, spin-polarised): 48 s on 4 vCPUs (AMD EPYC)"}, {"method": "rev-vdW-DF2", "program": "VASP 6.6.1", "values": {"volume": 32.86, "a": 15.003, "c": 12.847}}, {"method": "revPBE+D3", "program": "our DFT code", "values": {"volume": 32.23, "a": 14.883, "c": 12.807}, "vCPU_hours": 0.7, "longest_run": "Our DFT code, revPBE+D3 single point (44 atoms, 2×2×2 k-mesh, spin-polarised): 59 s on 4 vCPUs (AMD EPYC)"}, {"method": "rVV10", "program": "VASP 6.6.1", "values": {"volume": 33.57, "a": 15.11, "c": 12.939}}, {"method": "vdW-DF-cx", "program": "VASP 6.6.1", "values": {"volume": 32.1, "a": 14.894, "c": 12.732}}, {"method": "vdW-DF2", "program": "VASP 6.6.1", "values": {"volume": 37.38, "a": 15.619, "c": 13.484}}, {"method": "vdW-DF3-opt2", "program": "VASP 6.6.1", "values": {"volume": 32.37, "a": 14.932, "c": 12.775}}], "meta-GGAs": [{"method": "LAK", "program": "VASP 6.6.1", "values": {"volume": 35.68, "a": 15.405, "c": 13.231}}, {"method": "MS2", "program": "VASP 6.6.1", "values": {"volume": 34.55, "a": 15.166, "c": 13.219}}, {"method": "revTPSS", "program": "VASP 6.6.1", "values": {"volume": 34.65, "a": 15.204, "c": 13.191}}, {"method": "r²SCAN", "program": "our DFT code", "values": {"volume": 34.61, "a": 15.216, "c": 13.153}, "vCPU_hours": 0.75, "longest_run": "Our DFT code, r²SCAN relaxation (44 atoms, 2×2×2 k-mesh, 5 steps): 56 s on 16 vCPUs (Intel Xeon)"}, {"method": "r²SCAN", "program": "VASP 6.6.1", "values": {"volume": 34.68, "a": 15.228, "c": 13.159}}, {"method": "r²SCAN", "program": "ABINIT 10.8.3", "values": {"volume": 34.84, "a": 15.246, "c": 13.188}}, {"method": "r²SCAN+D3", "program": "our DFT code", "values": {"volume": 33.15, "a": 15.048, "c": 12.881}, "vCPU_hours": 0.9, "longest_run": "Our DFT code, r²SCAN+D3 single point with band energies (44 atoms, 2×2×2 k-mesh, bands at 29 k-points): 59 s on 16 vCPUs (Intel Xeon)"}, {"method": "r²SCAN+D4", "program": "our DFT code", "values": {"volume": 33.6, "a": 15.103, "c": 12.963}, "vCPU_hours": 0.81, "longest_run": "Our DFT code, r²SCAN+D4 single point with band energies (44 atoms, 2×2×2 k-mesh, bands at 29 k-points): 49 s on 16 vCPUs (AMD EPYC)"}, {"method": "r²SCAN+rVV10", "program": "our DFT code", "values": {"volume": 32.84, "a": 15.015, "c": 12.819}, "vCPU_hours": 1.2, "longest_run": "Our DFT code, r²SCAN+rVV10 relaxation (44 atoms, 2×2×2 k-mesh, 7 steps): 65 s on 16 vCPUs (Intel Xeon)"}, {"method": "r²SCAN-L", "program": "VASP 6.6.1", "values": {"volume": 34.64, "a": 15.245, "c": 13.117}}, {"method": "SCAN", "program": "VASP 6.6.1", "values": {"volume": 34.05, "a": 15.136, "c": 13.077}}], "hybrid functionals": [{"method": "B3LYP", "program": "our DFT code", "values": {"volume": 39.21, "a": 15.692, "c": 14.012}, "vCPU_hours": 6.0, "longest_run": "Our DFT code, B3LYP relaxation (44 atoms, 4 k-points, 9 steps): 5.6 min on 32 vCPUs (AMD EPYC)"}, {"method": "HSE06", "program": "our DFT code", "values": {"volume": 35.58, "a": 15.268, "c": 13.432}, "vCPU_hours": 3.3, "longest_run": "Our DFT code, HSE06 relaxation (44 atoms, 4 k-points, 7 steps): 3.4 min on 32 vCPUs (AMD EPYC)"}, {"method": "HSE06", "program": "VASP 6.6.1", "values": {"volume": 35.61, "a": 15.256, "c": 13.465}}, {"method": "HSE06+D3", "program": "our DFT code", "values": {"volume": 31.2, "a": 14.762, "c": 12.599}, "vCPU_hours": 4.5, "longest_run": "Our DFT code, HSE06 single point with band energies (44 atoms, 4 k-points, bands at 2 k-points): 3.5 min on 32 vCPUs (Intel Xeon)"}, {"method": "HSEsol", "program": "our DFT code", "values": {"volume": 32.78, "a": 14.932, "c": 12.938}, "vCPU_hours": 20, "longest_run": "Our DFT code, HSEsol relaxation (44 atoms, 4 k-points, 5 steps): 30 min on 32 vCPUs (AMD EPYC)"}, {"method": "PBE0", "program": "our DFT code", "values": {"volume": 35.43, "a": 15.251, "c": 13.407}, "vCPU_hours": 2.7, "longest_run": "Our DFT code, PBE0 relaxation (44 atoms, 4 k-points, 7 steps): 2.8 min on 32 vCPUs (AMD EPYC)"}, {"method": "r²SCAN0", "program": "our DFT code", "values": {"volume": 34.31, "a": 15.159, "c": 13.141}, "vCPU_hours": 3.1, "longest_run": "Our DFT code, r²SCAN0 relaxation (44 atoms, 4 k-points, 6 steps): 2.5 min on 32 vCPUs (AMD EPYC)"}, {"method": "r²SCANh", "program": "our DFT code", "values": {"volume": 34.5, "a": 15.195, "c": 13.15}, "vCPU_hours": 2.7, "longest_run": "Our DFT code, r²SCANh relaxation (44 atoms, 4 k-points, 5 steps): 2.8 min on 32 vCPUs (AMD EPYC)"}]}, "without_a_value": [{"methods": ["OFR2 in VASP"], "why": "Our set-up doesn't run it."}]}